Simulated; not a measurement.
{"step": "the O vacancy + H₂ → 2 H on its cations", "site": "a vacancy of O", "place": "1.8 Å into the amorphous SiO₂ from interface 2, amorphous InGaZnO₄ over amorphous SiO₂", "stack": "amorphous SiO₂ on amorphous InGaZnO₄ (model 2)", "series": ["the reactions of one O vacancy (at O100, a vacancy of O) in a stack of amorphous SiO₂ on amorphous InGaZnO₄ (model 2), by the reagent", "the step the O vacancy + H₂ → 2 H on its cations, at the O vacancy of amorphous SiO₂ in a stack of amorphous SiO₂ on amorphous InGaZnO₄ (model 2), by its depth at interface 2, amorphous InGaZnO₄ over amorphous SiO₂"], "model": "The clean cell has 245 atoms and is 11.0 × 11.0 Å in the plane. It repeats 14 Å of amorphous InGaZnO₄ and 13 Å of amorphous SiO₂, with no vacuum. The periodic stack has 14 Å of amorphous InGaZnO₄ and 13 Å of amorphous SiO₂, with two abrupt interfaces and no hydrogen. Both glasses were melted and quenched together, with walls to keep their cations from mixing, on the learned potential NEP89, and then annealed on the learned potential PET-MAD, while a restraint kept the layers from polarising along the normal. This one was chosen from 8 that r²SCAN relaxed, by their energies, gaps, built-in fields and odd coordinations. r²SCAN aged it by keeping whichever of 280 local disturbances lowered it, and relaxed its atoms and its period at a fixed area. It is one model of many possible local structures.", "method": "Plane-wave PAW DFT in our DFT code, with waves that fade out about a cutoff of 510 eV and end at 561, the one k-point (¼, ¼, ¼) and 0.01 eV of Gaussian smearing. A model of springs sketched routes for this step, with its possible partners and the sides from which they meet. A learned potential followed those, and proposed 2 routes. The meta-GGA r²SCAN took a single point at each one's top, and relaxed the ends of each, with all atoms free in a fixed lattice. It ran a climbing-image nudged elastic band of five inner images on 2 of them, and the one with about the lowest top is given, with a preference for the named bonds and for low ends. The screened hybrid HSE06 then relaxed that route's ends and band again. The values in the double range-separated hybrid HISS are single points on HSE06's structures. The values in r²SCAN+rVV10 and the GGA RPBE are single points on r²SCAN's structures. The periodic images of each stage's fitted dipole are removed by this study's own model of layered dielectrics. Every functional's start, top and end were solved with a search for lower electronic states. This is one step at one site of one model, and another mechanism can be lower. The energies have no vibrations, tunnelling or temperature.", "known_errors": "Against 10 measured activation energies of H₂'s reaction with dangling bonds and of the H's loss, with zero-point terms, HSE06 was 0.35 eV off on average (16% of their size). That missed our marks, but beat predicting no change between like cases. The others' mean misses were: HISS 0.36 eV (17%), r²SCAN 0.39 eV (18%). At the Si and Ge of a channel, its barriers counted from H₂ in the gas were on average 0.33 eV too low (21%), and its energies to free an H atom 0.48 eV too high (18%). Some of the measured barriers count from H₂ dissolved in the oxide, which could move that first error by 0.1 eV (6%) either way. Those are all in Si, SiGe, SiC or SiO₂, and no other material's, passivant's or step's energy was checked. In 162 cases drawn at random, a wider search from another seed found a top over 0.1 eV lower in r²SCAN for 11, by up to 1.05 eV (65% of its barrier). In 124 cases, VASP's r²SCAN barrier on the same structures differed by 0.01 eV on average (0.9%). A site alone was relaxed once from the clean stack's structure, with no search for lower forms. ", "notes": ["In HSE06 an atom over 5 Å away moves by over 0.4 Å between the ends, so the energies may include a change in the stack itself."], "conventions": "The reaction energy is the end's less the start's. Each is this route's own local minimum, with the reactants or the products side by side, and their lowest form can lie well under it. Atoms keep their numbers in the clean stack, but for added ones and the site's own H, which follow those, and z runs across the layers. Each near atom is given in one periodic image, so a bond may cross the cell's edge. An IAO charge is an atom's charge in our DFT code's intrinsic atomic orbitals.", "bonds_in_HSE06": {"broken": ["In31–Si162", "Zn53–O92", "H246–H247"], "formed": ["In31–O227", "In31–H247", "In37–O139", "Zn53–O73", "Si162–H246"]}, "barrier_eV": {"HSE06": 1.81, "HISS": 1.85, "r²SCAN": 1.7, "r²SCAN+rVV10": 1.68, "RPBE": 1.96}, "reverse_barrier_eV": {"HSE06": 2.01, "HISS": 2.28, "r²SCAN": 1.94, "r²SCAN+rVV10": 1.94, "RPBE": 1.57}, "reaction_energy_eV": {"HSE06": -0.2, "HISS": -0.44, "r²SCAN": -0.24, "r²SCAN+rVV10": -0.26, "RPBE": 0.38}, "eV over the neutral site alone and H₂ in the gas": {"start": {"HSE06": 0.1, "HISS": 0.07, "r²SCAN": 0.0, "r²SCAN+rVV10": -0.1, "RPBE": 0.22}, "top": {"HSE06": 1.91, "HISS": 1.91, "r²SCAN": 1.7, "r²SCAN+rVV10": 1.58, "RPBE": 2.18}, "end": {"HSE06": -0.1, "HISS": -0.37, "r²SCAN": -0.24, "r²SCAN+rVV10": -0.36, "RPBE": 0.61}}, "agreement_of_the_functionals": {"spread_of_the_barrier": "0.28 eV, or 15% of HSE06's barrier", "all_give_the_reaction_energy_one_sign": false}, "paths": {"HSE06": {"distance_along_it_angstrom": [0.0, 2.36, 3.69, 5.22, 7.22, 8.62, 9.51], "uncorrected_energy_eV": [0.0, 0.08, 0.06, 0.21, 1.81, -0.11, -0.21], "lengths_angstrom": {"In31–Si162": [2.69, 2.69, 2.7, 2.74, 3.13, 3.72, 3.79], "In31–O227": [3.44, 3.47, 3.43, 3.29, 3.04, 2.58, 2.35], "In31–H247": [5.11, 3.88, 3.2, 3.07, 2.23, 1.67, 1.67], "In37–O139": [2.77, 2.78, 2.79, 2.57, 2.49, 2.47, 2.41], "Zn53–O73": [3.09, 3.1, 3.11, 2.27, 2.22, 2.16, 2.11], "Zn53–O92": [2.25, 2.24, 2.25, 2.9, 2.99, 3.04, 3.14], "Si162–H246": [3.75, 3.13, 3.43, 3.01, 1.72, 1.47, 1.47], "H246–H247": [0.74, 0.74, 0.74, 0.74, 1.01, 1.83, 1.91]}}, "r²SCAN": {"distance_along_it_angstrom": [0.0, 1.97, 3.48, 4.99, 6.86, 8.15, 9.19], "uncorrected_energy_eV": [0.0, 0.07, 0.05, 0.24, 1.7, -0.12, -0.24], "lengths_angstrom": {"In31–Si162": [2.72, 2.73, 2.73, 2.78, 3.17, 3.68, 3.74], "In31–O227": [3.35, 3.36, 3.34, 3.14, 2.79, 2.45, 2.34], "In31–H247": [5.09, 4.27, 3.21, 3.03, 2.27, 1.68, 1.68], "In37–O139": [2.71, 2.71, 2.72, 2.49, 2.43, 2.42, 2.37], "Zn53–O73": [3.13, 3.14, 3.14, 2.27, 2.2, 2.15, 2.1], "Zn53–O92": [2.24, 2.23, 2.24, 2.92, 3.01, 3.04, 3.13], "Si162–H246": [3.73, 3.31, 3.41, 2.92, 1.76, 1.47, 1.47], "H246–H247": [0.74, 0.74, 0.74, 0.74, 1.0, 1.85, 1.99]}}}, "hydrogen's_vibrations_in_r²SCAN": {"moving_atoms_with_all_others_held": ["H246", "H247"], "harmonic_modes_per_cm": {"start": [146, 202, 254, 333, 404, 4420], "top": ["1028i", 534, 962, 1044, 1515, 1795], "end": [445, 756, 844, 954, 2042, 2231], "H₂ in the gas": [4437]}, "zero_point_energy_to_add_eV": {"barrier": {"H": 0.006, "D": 0.004}, "top_over_H₂_in_the_gas": {"H": 0.09, "D": 0.06}, "reverse_barrier": {"H": -0.088, "D": -0.062}, "reaction_energy": {"H": 0.094, "D": 0.066}}}, "rates": {"about": "Estimates as (kT/h) exp(−barrier/kT), with any zero-point term above, and with no entropy or tunnelling. They are for atoms that already lie as at that end, so the supply of a reactant isn't in them. A barrier under 0.15 eV has none, nor has a path with no top between its ends, or an end that is held or that lies over a dip. The isotope ratio is from the harmonic partition functions of the modes above. An error of 0.1 eV is a factor of 18 at 125 °C, and of 6 at 400 °C.", "forward at 125 °C": {"log10_per_second": {"HSE06": -10.1, "HISS": -10.6, "r²SCAN": -8.7, "r²SCAN+rVV10": -8.4, "RPBE": -12.0}, "spread_in_decades": 3.6, "rate_over_that_with_D_for_every_moving_H": 2.3}, "forward at 400 °C": {"log10_per_second": {"HSE06": -0.4, "HISS": -0.7, "r²SCAN": 0.4, "r²SCAN+rVV10": 0.5, "RPBE": -1.6}, "spread_in_decades": 2.1, "rate_over_that_with_D_for_every_moving_H": 2.1}, "reverse at 125 °C": {"log10_per_second": {"HSE06": -11.4, "HISS": -14.8, "r²SCAN": -10.5, "r²SCAN+rVV10": -10.5, "RPBE": -5.8}, "spread_in_decades": 9.0, "rate_over_that_with_D_for_every_moving_H": 2.4}, "reverse at 400 °C": {"log10_per_second": {"HSE06": -1.2, "HISS": -3.3, "r²SCAN": -0.7, "r²SCAN+rVV10": -0.7, "RPBE": 2.1}, "spread_in_decades": 5.4, "rate_over_that_with_D_for_every_moving_H": 1.8}}, "electrons_in_HSE06": {"gap of amorphous InGaZnO₄, eV": 2.62, "start": {"iao_charges": {"H246": 0.01, "H247": -0.01, "Si162": 1.4, "In31": 0.84}, "localised orbitals over the valence edge of amorphous InGaZnO₄": [{"eV": 0.44, "spin": "both", "filling": 1.0, "largest_shares": {"Si162": 0.29, "In31": 0.24, "O124": 0.08, "O196": 0.07}}]}, "top": {"iao_charges": {"H246": -0.07, "H247": 0.01, "Si162": 1.59, "In31": 0.74}, "localised orbitals over the valence edge of amorphous InGaZnO₄": [{"eV": 2.15, "spin": "both", "filling": 1.0, "largest_shares": {"In31": 0.23, "H246": 0.2, "H247": 0.17, "O124": 0.06}}]}, "end": {"iao_charges": {"H246": -0.18, "H247": -0.2, "Si162": 1.55, "In31": 1.02}, "localised orbitals over the valence edge of amorphous InGaZnO₄": [{"eV": 0.64, "spin": "both", "filling": 1.0, "largest_shares": {"H247": 0.37, "H246": 0.1, "O124": 0.1, "In31": 0.09}}]}}, "ends_in_HSE06": {"start": [{"atom": "H246", "bonds_angstrom": {"H247": 0.743}}, {"atom": "H247", "bonds_angstrom": {"H246": 0.743}}, {"atom": "Si162", "bonds_angstrom": {"O196": 1.622, "O114": 1.623, "O216": 1.628, "In31": 2.695}, "bond_angles_degrees": [98.0, 103.7, 105.1, 105.6, 111.0, 129.9]}, {"atom": "In31", "bonds_angstrom": {"O101": 2.121, "O217": 2.138, "O124": 2.236, "O68": 2.441, "Si162": 2.695}}], "end": [{"atom": "H246", "bonds_angstrom": {"Si162": 1.468}}, {"atom": "H247", "bonds_angstrom": {"In31": 1.672}}, {"atom": "Si162", "bonds_angstrom": {"H246": 1.468, "O216": 1.615, "O196": 1.616, "O114": 1.629}, "bond_angles_degrees": [102.1, 103.6, 105.3, 111.7, 115.3, 119.1]}, {"atom": "In31", "bonds_angstrom": {"H247": 1.672, "O68": 2.074, "O217": 2.202, "O124": 2.26, "O227": 2.351, "O101": 2.418}}]}, "near_atoms_in_HSE06_angstrom": {"start": {"H247": [-2.6, 0.95, -1.79], "H246": [-2.14, 1.26, -2.29], "Si162": [1.08, -0.25, -1.1], "In31": [0.96, -0.52, 1.58], "O196": [1.52, 1.3, -1.36], "O114": [0.06, -0.76, -2.25], "O198": [0.97, 2.19, 1.01], "O216": [2.46, -1.08, -1.35], "O217": [-0.44, 0.75, 2.58], "O240": [-1.59, 2.25, 0.71], "Si141": [-0.42, 2.17, 1.8], "O201": [-0.77, -3.21, -0.08], "Si175": [1.69, 2.6, -0.4], "O101": [-0.04, -2.22, 2.37], "Si161": [-0.9, -3.29, 1.54], "O124": [3.06, -1.2, 1.25], "Si159": [3.64, -1.19, -0.27], "Si150": [-0.71, -1.66, -3.34], "O232": [-1.4, -2.92, -2.6], "Si173": [-1.92, -3.49, -1.21], "Si166": [-3.18, 2.58, 0.61], "O108": [-3.98, 1.24, 0.15], "O68": [1.85, -0.69, 3.85], "O197": [-1.89, -0.79, -3.99], "O227": [2.73, 1.85, 3.34], "O138": [-1.47, 3.81, -2.51], "O67": [-3.29, 3.73, -0.49], "Zn43": [3.41, -2.63, 2.52], "Zn53": [3.76, 0.24, 3.62], "O92": [5.12, 0.92, 1.96], "Si145": [-3.34, -0.58, -4.61], "O194": [-3.47, 1.01, -4.78], "O139": [4.67, -1.91, 3.87], "In37": [-4.24, -0.66, 5.2], "O73": [2.82, 0.84, 6.5]}, "top, those over 0.1 Å from the start": {"H247": [0.0, 0.0, 0.0], "H246": [-0.54, 0.39, -0.76], "Si162": [1.04, -0.09, -1.26], "In31": [1.17, -0.38, 1.86], "O196": [1.62, 1.4, -1.38], "O114": [0.28, -0.72, -2.52], "O198": [0.92, 2.28, 0.98], "O216": [2.33, -1.05, -1.16], "O217": [-0.48, 0.89, 2.67], "O201": [-0.76, -3.03, -0.04], "Si175": [1.68, 2.71, -0.39], "O101": [-0.06, -2.12, 2.5], "Si161": [-0.9, -3.14, 1.59], "O124": [3.24, -1.16, 1.35], "O232": [-1.36, -2.81, -2.55], "Si173": [-1.9, -3.37, -1.16], "O108": [-3.96, 1.34, 0.0], "O68": [1.85, -0.68, 3.97], "O227": [2.61, 1.88, 3.3], "O67": [-3.26, 3.86, -0.46], "Zn43": [3.55, -2.57, 2.6], "Zn53": [3.53, 0.49, 4.22], "O92": [5.13, 1.17, 1.79], "O139": [4.8, -1.95, 4.01], "In37": [-4.33, -0.73, 5.13], "O73": [2.89, 0.68, 6.33]}, "end, those over 0.1 Å from the start": {"H247": [0.88, -0.1, 0.67], "H246": [-0.33, -0.2, -0.8], "Si162": [0.95, -0.08, -1.51], "In31": [1.41, -0.06, 2.25], "O196": [1.53, 1.43, -1.46], "O114": [0.56, -0.63, -3.0], "O198": [0.85, 2.36, 0.95], "O216": [2.18, -1.03, -1.07], "O217": [-0.47, 0.98, 2.75], "O240": [-1.7, 2.19, 0.72], "Si141": [-0.52, 2.27, 1.78], "O201": [-0.7, -3.0, 0.06], "Si175": [1.63, 2.69, -0.44], "O101": [-0.01, -1.99, 2.6], "Si161": [-0.85, -3.01, 1.68], "O124": [3.22, -1.12, 1.41], "Si159": [3.51, -1.09, -0.18], "Si150": [-0.64, -1.57, -3.5], "O232": [-1.17, -2.67, -2.44], "Si173": [-1.8, -3.29, -1.11], "Si166": [-3.24, 2.67, 0.55], "O108": [-4.09, 1.44, -0.08], "O68": [1.94, -0.67, 4.16], "O197": [-1.91, -0.65, -3.83], "O227": [2.5, 1.78, 3.22], "O138": [-1.49, 3.96, -2.56], "O67": [-3.17, 3.95, -0.43], "Zn43": [3.59, -2.54, 2.62], "Zn53": [3.5, 0.64, 4.42], "O92": [5.09, 1.2, 1.78], "O139": [4.86, -1.97, 4.04], "In37": [-4.36, -0.76, 5.12], "O73": [2.86, 0.75, 6.43]}}, "other_routes_in_r²SCAN": ["Its top lies 0.00 eV over the given one's."], "run_times": ["r²SCAN relaxation in our DFT code (245 atoms): 64 s on 16 vCPUs (AMD EPYC).", "r²SCAN single point with a search for lower states in our DFT code, 5 runs (244 to 246 atoms): 119 to 251 s each on 16 vCPUs (AMD EPYC, Intel Xeon).", "sketches of the reaction's routes from a model of springs: 4 s on 2 vCPUs (AMD EPYC).", "searches for saddles and their ends with a learned potential, and not DFT (246 atoms): 107 s on one shared H100.", "r²SCAN single point in our DFT code, 2 runs (246 atoms): 64 to 126 s each on 16 vCPUs (Intel Xeon).", "r²SCAN relaxation of a reaction's end in our DFT code, 5 runs (244 to 246 atoms): 145 to 501 s each on 16 vCPUs (AMD EPYC, Intel Xeon).", "r²SCAN elastic band in our DFT code, 2 runs (246 atoms): 1,804 to 2,924 s each on 16 vCPUs (Intel Xeon).", "HSE06 relaxation in our DFT code (245 atoms): 499 s on 16 vCPUs (AMD EPYC).", "HSE06 single point with a search for lower states in our DFT code, 5 runs (244 to 246 atoms): 33 to 46 s each on one H200.", "HSE06 relaxation of a reaction's end in our DFT code, 3 runs (244 to 246 atoms): 16 to 23 s each on one H200.", "HSE06 elastic band in our DFT code (246 atoms): 141 s on one H200.", "HISS single point with a search for lower states in our DFT code, 5 runs (244 to 246 atoms): 50 to 73 s each on one H200.", "RPBE single point with a search for lower states in our DFT code, 5 runs (244 to 246 atoms): 85 to 145 s each on 16 vCPUs (AMD EPYC, Intel Xeon).", "r²SCAN+rVV10 single point with a search for lower states in our DFT code, 5 runs (244 to 246 atoms): 113 to 278 s each on 16 vCPUs (AMD EPYC, Intel Xeon).", "r²SCAN displacements of hydrogen in our DFT code, 3 runs (246 atoms): 263 to 482 s each on 16 vCPUs (AMD EPYC, Intel Xeon)."]}